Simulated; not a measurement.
{"formula": "CuNb4Te2Se6", "space_group": "C2/m", "property": "relaxed structure and formation energy", "method": {"name": "r²SCAN+rVV10", "program": "dft", "known_error": "On layered crystals in our tests, it missed measured formation enthalpies by 0.08 eV per atom and volumes by 1.9% on average. Its competing phases and elements may have used any of our builds. Put on one zero, their energies agreed within 0.13 meV per atom in nine of ten, but about one magnetic run in fifty ended in another state."}, "notes": ["A learned potential took the relaxation's first steps, and DFT finished it. No distortion of lower symmetry was looked for, except any that an order of spins or orbitals brings, so the crystal may be unstable against one.", "The values with spin–orbit coupling rest on a further run, with no atom moved and the spins started along c. All the others leave it out.", "The hull is built from a list of measured and predicted phases of these elements, in the same method. Most of those were relaxed by a learned potential and then loosely by DFT, which in a few left the potential's cell as it was.", "In our tests the cohesive energies of 22 transition metals missed by 0.4 eV per atom on average, and a compound carries its elements' errors in proportion.", "The states at the Fermi level are averaged over about 0.1 eV.", "A label such as Nb1 counts that element's sites, in the structure's order.", "The formation energy is relative to fcc Cu, bcc Nb, trigonal Te and trigonal Se.", "Our list of phases has no other structure of this formula, so none was compared."], "caution": "Some of these results are doubtful; see the notes after them.", "structure": {"cell": {"a": 26.968, "b": 3.542, "c": 6.1, "beta": 101.11}, "sites": [["Cu", "2a", 0, 0, 0], ["Nb", "4i", 0.1181, 0, 0.1], ["Nb", "4i", 0.3817, 0, 0.3853], ["Te", "4i", 0.1911, 0, 0.8363], ["Se", "4i", 0.0563, 0, 0.7125], ["Se", "4i", 0.3211, 0, 0.6739], ["Se", "4i", 0.4434, 0, 0.7748]], "relaxed_in": "r²SCAN+rVV10", "before_relaxation": {"source": "a calculated one, made by putting other elements into a structure from the Materials Project or the Crystallography Open Database and relaxing it with the learned potential PET-OMat", "space_group": "C2/m", "cell": {"a": 27.647, "b": 3.582, "c": 6.142, "beta": 101.49}, "sites": [["Cu", "2a", 0, 0, 0], ["Nb", "4i", 0.1161, 0, 0.117], ["Nb", "4i", 0.3825, 0, 0.3798], ["Te", "4i", 0.1882, 0, 0.8517], ["Se", "4i", 0.0573, 0, 0.7234], ["Se", "4i", 0.3228, 0, 0.6632], ["Se", "4i", 0.4443, 0, 0.7649]]}}, "values": {"formation_energy_eV_per_atom": -0.81, "energy_above_hull_meV_per_atom": 42, "cohesive_energy_eV_per_atom": 4.84, "band_gap_eV": 0.0, "states_at_fermi_level_per_eV_per_atom": 0.45, "unenhanced_sommerfeld_coefficient_mJ_per_K2_per_mol_of_atoms": 1.07, "density_g_per_cm3": 6.76, "volume_Å3_per_atom": 21.99, "magnetic_order": "antiferromagnetic", "kind_of_order_is_decided_in_this_method": false, "net_moment_μB_per_formula_unit": 0.0, "formation_energy_with_spin_orbit_eV_per_atom": -0.809, "band_gap_with_spin_orbit_eV": 0.0, "states_at_fermi_level_with_spin_orbit_per_eV_per_atom": 0.46, "dimensions_of_bonding": 2, "is_polar": false, "nearest_neighbours_Å": {"Cu–Se": 2.53, "Nb–Se": 2.58, "Nb–Te": 2.77}, "neighbours": {"Cu": "6 Se (2 at 2.53 and 4 at 2.56 Å) and 2 Nb at 3.13 Å [CuSe₆ octahedron]", "Nb1": "5 Se (3 at 2.62 and 2 at 2.64 Å), 1 Te at 2.77 Å, 1 Cu at 3.13 Å and 6 Nb (2 at 3.45, 2 at 3.54 and 2 at 3.60 Å) [NbSe₅Te trigonal prism]", "Nb2": "4 Se (2 at 2.58, 1 at 2.62 and 1 at 2.63 Å), 2 Te at 2.79 Å and 6 Nb (2 at 3.45, 2 at 3.54 and 2 at 3.60 Å) [NbSe₄Te₂ trigonal prism]", "Te": "3 Nb (1 at 2.77 and 2 at 2.79 Å)", "Se1": "1 Cu at 2.53 Å and 3 Nb (2 at 2.58 and 1 at 2.62 Å)", "Se2": "3 Nb at 2.62 Å", "Se3": "2 Cu at 2.56 Å and 3 Nb (1 at 2.63 and 2 at 2.64 Å)"}, "shortest_distances_of_other_pairs_Å": {"Cu–Cu": 3.54}, "lowest_mixture_of_other_formulas": [{"formula": "Nb5Se8", "space_group": "P6_3/mmc", "share_of_atoms": 0.5, "formation_energy_eV_per_atom": -1.054, "structure_is_by_analogy": true}, {"formula": "NbSe2", "space_group": "P6_3/mmc", "share_of_atoms": 0.231, "formation_energy_eV_per_atom": -1.009, "structure_is_from": "the Materials Project"}, {"formula": "Cu3NbTe4", "space_group": "P-43m", "share_of_atoms": 0.205, "formation_energy_eV_per_atom": -0.328, "structure_is_from": "the Materials Project"}, {"formula": "NbTe4", "space_group": "P4/ncc", "share_of_atoms": 0.064, "formation_energy_eV_per_atom": -0.385, "structure_is_from": "the Materials Project"}], "energy_above_that_mixture_meV_per_atom": 42}, "notes_on_the_results": {"notes": ["Through its 6 Se, Cu shares faces with 2 Nb, edges with 2 Cu, and corners with 12 Nb. Through its 1 Te and 5 Se, Nb1 shares a face with 1 Cu, edges with 6 Nb, and corners with 2 Cu. Through its 2 Te and 4 Se, Nb2 shares edges with 6 Nb, and corners with 4 Cu.", "The strongest bonds, judged by their lengths, form layers, and the shortest contact between those is Te–Se at 3.82 Å.", "The magnetic order is undecided, since the lowest states are too close to rank with confidence. Only some starts reach its moments, and DFT often gives such a metal moments that the real one lacks, so this one's may not be real."]}, "run_times": {"relaxation_and_ground_state": ["The learned potential PET-MAD, first guess at the structure, which DFT may not use (13 atoms): 13 s on 4 vCPUs (AMD EPYC).", "r²SCAN+rVV10 single point, 17 runs: from 7 s (13 atoms, 120 k-points, light settings) to 2.0 min (52 atoms, 60 k-points, spin-polarised, light settings) on 16 vCPUs (AMD EPYC), summing to 6.9 min.", "r²SCAN+rVV10 relaxation, 4 runs: from 24 s (13 atoms, 360 k-points, 4 steps) to 3.4 min (26 atoms, 180 k-points, spin-polarised, 5 steps) on 16 vCPUs (AMD EPYC), summing to 4.7 min.", "r²SCAN+rVV10 single point with band energies (26 atoms, 180 k-points, bands at 130 k-points, spin-polarised): 3.0 min on 16 vCPUs (AMD EPYC).", "r²SCAN+rVV10 single point with density of states (26 atoms, 45 k-points, 360-point k-mesh for the density of states, spin-polarised): 89 s on 16 vCPUs (AMD EPYC).", "r²SCAN+rVV10+SOC single point with density of states (26 atoms, 45 k-points, 360-point k-mesh for the density of states): 4.1 min on 16 vCPUs (AMD EPYC).", "Together these used 5.4 vCPU-hours."]}}